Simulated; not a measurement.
{"formula": "FeAl2O4", "space_group": "Fd-3m", "property": "the elastic constants, and the bulk, shear and Young's moduli", "method": {"name": "small strains, starting from the crystal as relaxed in BEEF-vdW", "program": "VASP 6.6.1", "run_in": "BEEF-vdW", "as_run": ["VASP strained the relaxed crystal, in BEEF-vdW."], "in_general": "The cell is strained slightly along each independent direction, its atoms are relaxed, and the elastic constants are read from the stresses, in the ground state's own method and magnetic order. The moduli are Hill's means for a dense polycrystal at 0 K. They say how a perfect crystal gives at first, and nothing of when it yields or breaks. Our DFT code, VASP or ABINIT gives the forces and stresses, and our own scripts fit the constants to them. Outside our DFT code they also relax the atoms, and they correct VASP's stress for its cutoff."}, "notes": ["VASP strained the relaxed crystal, in BEEF-vdW."], "structure": {"origin_choice": 2, "cell": {"a": 8.233}, "sites": [["Fe", "8a", 0.125, 0.125, 0.125], ["Al", "16d", 0.5, 0.5, 0.5], ["O", "32e", 0.2654, 0.2654, 0.2654]], "relaxed_in": "BEEF-vdW", "starting_structure": "a calculated one from the Materials Project"}, "values": {"bulk_modulus_in_GPa": 184, "shear_modulus_in_GPa": 79, "Young's_modulus_in_GPa": 208}, "notes_on_the_results": {"notes": ["Elastic constants in GPa (atoms relaxed under strains of about 1%, averaged over magnetic domains): C₁₁ = 248, C₁₂ = 151, C₄₄ = 110.", "A polycrystal, by Hill's mean: bulk modulus 184 GPa, shear modulus 79.1 GPa, Young's modulus 208 GPa, Poisson's ratio 0.31."]}, "run_times": {"this_calculation": ["The learned potential PET-OMat, finite-difference Hessian to precondition DFT's relaxation, 5 runs (14 atoms): 9 to 11 s each on 4 vCPUs (Intel Xeon), summing to 49 s.", "VASP, BEEF-vdW relaxation in a fixed cell for the elastic constants, 5 runs (14 atoms, 10×10×10 k-mesh, spin-polarised): from 5.4 min (1 step) to 90 min (4 steps) on 16 vCPUs, summing to 3.6 h.", "Together these used 57 vCPU-hours."]}}